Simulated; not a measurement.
{"formula": "Ba4Nb25O40", "space_group": "P2/m", "property": "Bader charges", "method": {"name": "r²SCAN, with Bader's analysis of the density", "program": "our DFT code", "known_error": "In our tests on over 100 crystals, our DFT code's and VASP's mean charges of an element differed by 0.01 e in the median, and by about 0.3 e at most, in perchlorates, where our DFT code's match a calculation with all the electrons."}, "notes": ["Sites are numbered by element in the order of the structure's list, and are given only where an element's atoms differ by 0.05 e or more.", "A Bader charge is not an oxidation state: in a salt it's usually smaller, and in an alloy it also counts how the atoms share the space.", "Our own script averages the atoms' charges, and gives any maximum of the density on a bond between two like atoms of a non-metal or metalloid to those atoms.", "Electrons between the atoms, as in an electride, count as an atom's unless the density has a maximum there."], "values": {"mean_charges_e": {"Ba": 1.63, "Nb": 1.78, "O": -1.28}, "charges_of_unlike_sites_e": {"Nb1": 1.28, "Nb2": 1.27, "Nb3": 1.27, "Nb4": 1.86, "Nb5": 1.89, "Nb6": 1.86, "Nb7": 1.87, "Nb8": 2.08, "Nb9": 1.86, "Nb10": 1.86, "Nb11": 1.86, "Nb12": 1.88, "Nb13": 2.1, "O1": -1.23, "O2": -1.27, "O3": -1.27, "O4": -1.27, "O5": -1.27, "O6": -1.23, "O7": -1.27, "O8": -1.27, "O9": -1.27, "O10": -1.27, "O11": -1.22, "O12": -1.31, "O13": -1.31, "O14": -1.31, "O15": -1.31, "O16": -1.32, "O17": -1.31, "O18": -1.22, "O19": -1.31, "O20": -1.31}, "mean_basin_volumes_Å3": {"Ba": 22.2, "Nb": 11.9, "O": 12.7}}, "structure": {"cell": {"a": 6.617, "b": 4.105, "c": 33.146, "beta": 89.99}, "sites": [["Ba", "2m", 0.4978, 0, 0.301], ["Ba", "2m", 0.4997, 0, 0.1002], ["Nb", "1a", 0, 0, 0], ["Nb", "2m", 0.0001, 0, 0.7998], ["Nb", "2m", 0.0042, 0, 0.5995], ["Nb", "2n", 0.0988, 0.5, 0.1425], ["Nb", "2n", 0.0991, 0.5, 0.7418], ["Nb", "2n", 0.0993, 0.5, 0.9422], ["Nb", "2n", 0.102, 0.5, 0.3433], ["Nb", "2n", 0.1232, 0.5, 0.54], ["Nb", "2n", 0.2878, 0.5, 0.0199], ["Nb", "2n", 0.2881, 0.5, 0.2203], ["Nb", "2n", 0.2885, 0.5, 0.8196], ["Nb", "2n", 0.2917, 0.5, 0.6205], ["Nb", "2n", 0.2918, 0.5, 0.424], ["O", "2m", 0.1153, 0, 0.5408], ["O", "2m", 0.1134, 0, 0.141], ["O", "2m", 0.113, 0, 0.3414], ["O", "2m", 0.1136, 0, 0.7408], ["O", "2m", 0.1137, 0, 0.9409], ["O", "2m", 0.2916, 0, 0.4219], ["O", "2m", 0.2973, 0, 0.6237], ["O", "2m", 0.2958, 0, 0.0227], ["O", "2m", 0.2956, 0, 0.2228], ["O", "2m", 0.296, 0, 0.8225], ["O", "2n", 0.1863, 0.5, 0.479], ["O", "2n", 0.1963, 0.5, 0.6805], ["O", "2n", 0.1983, 0.5, 0.0803], ["O", "2n", 0.1987, 0.5, 0.8801], ["O", "2n", 0.1985, 0.5, 0.2805], ["O", "2n", 0.3979, 0.5, 0.3609], ["O", "2n", 0.4006, 0.5, 0.1606], ["O", "2n", 0.4036, 0.5, 0.5622], ["O", "2n", 0.4006, 0.5, 0.7602], ["O", "2n", 0.401, 0.5, 0.9604]], "relaxed_in": "r²SCAN", "starting_structure": "a calculated one from the Materials Project"}, "ground_state": {"method": "r²SCAN", "program": "our DFT code", "energy_above_hull_meV_per_atom": 24, "magnetic_order": "none"}, "run_times": {"this_property": ["Our DFT code, r²SCAN single point with Bader charges (69 atoms, 96 k-points): 4.6 min on 16 vCPUs (Intel Xeon)."]}}